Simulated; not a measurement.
{"formula": "GaS", "space_group": "Pnnm", "property": "electric field gradients and quadrupole couplings", "method": {"name": "r²SCAN", "program": "dft", "known_error": "In our tests on 74 crystals, 83 quadrupole couplings of various elements lay typically 10% from the measured ones, and within 25% four times in five, though small ones can be far off."}, "notes": ["The gradients are for atoms at rest. Vzz is the tensor's principal value of largest size. A coupling is the size of eQVzz/h, for the isotope's tabulated quadrupole moment Q (Stone, IAEA, INDC(NDS)-0833, 2021).", "The remaining notes are on the crystal's structure and ground state.", "The gap in r²SCAN is typically 20 to 30% too narrow, by our tests."], "structure": {"cell": {"a": 5.473, "b": 9.137, "c": 3.653}, "sites": [["Ga", "4g", 0.079, 0.1258, 0], ["S", "4g", 0.1691, 0.6664, 0]], "relaxed_in": "r²SCAN", "starting_structure": "a calculated one from the Alexandria database"}, "values": {"sites": {"Ga": {"Vzz_1e21_V_per_m2": -8.35, "asymmetry": 0.14, "Vzz_axis": "towards a neighbouring Ga", "isotope": "69Ga", "quadrupole_coupling_size_MHz": 34.5, "highest_NQR_line_MHz": 17.3}, "S": {"Vzz_1e21_V_per_m2": -11.4, "asymmetry": 0.19, "isotope": "33S", "quadrupole_coupling_size_MHz": 19.1, "highest_NQR_line_MHz": 9.61}}}, "ground_state": {"method": "r²SCAN", "program": "dft", "energy_above_hull_meV_per_atom": 66, "magnetic_order": "none"}, "notes_on_the_results": {"notes": ["Among the atoms of Ga, Vzz lies along 2 different directions.", "By Löwdin's projections, Ga's p orbital along the axis of Vzz holds 0.73 electrons, and the two across it 0.50 each on average. These counts move charge from anions to cations, so they compare only between sites with like neighbours, and to about 0.03 electron. In our tests such counts followed large changes of a gradient, but not always those of about 10%.", "The remaining notes are on the crystal's structure and ground state.", "The crystal lies 66 meV per atom above another structure of this formula, a measured one (COD 9008966) in space group P6_3/mmc."]}, "run_times": {"this_property": ["r²SCAN single point with electric field gradients (8 atoms, 210 k-points): 9 s on 4 vCPUs (AMD EPYC).", "r²SCAN single point (8 atoms, 210 k-points): 12 s on 4 vCPUs (AMD EPYC).", "Together these used 84 vCPU-seconds."]}}